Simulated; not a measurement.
{"formula": "CaAsSe3", "space_group": "P1", "property": "refractive index and optical absorption", "method": {"name": "r²SCAN+rVV10 by independent particles, moved to HSE06's gap, without excitons, local fields, phonons or spin–orbit coupling", "program": "dft", "known_error": "In our tests on 54 crystals with direct gaps over 1.2 eV, it missed the refractive index measured below the gap by 3% on average, while Abbe numbers were about a quarter too high, and absorption near the edge was often only half the measured."}, "notes": ["The onsets share the error of HSE06's gap. In our tests on 150 semiconductors to which it gave 1 to 4 eV, HSE06 missed the measured gap by 0.3 eV on average, and was up to about 1 eV too narrow in ionic ones.", "Coordinates of k are in the reciprocal axes of the conventional cell.", "The remaining notes are on the crystal's structure and ground state.", "The gap in r²SCAN+rVV10 is typically 20 to 30% too narrow, by our tests."], "caution": "Some of these results are doubtful; see the notes after them.", "structure": {"cell": {"a": 5.851, "b": 5.846, "c": 8.294, "alpha": 104.53, "beta": 100.52, "gamma": 99.74}, "sites": [["Ca", "1a", 0, 0, 0], ["Ca", "1a", 0.492, 0.8802, 0.5291], ["As", "1a", 0.4152, 0.4312, 0.9728], ["As", "1a", 0.9693, 0.3947, 0.5522], ["Se", "1a", 0.0335, 0.0254, 0.6094], ["Se", "1a", 0.1648, 0.419, 0.3241], ["Se", "1a", 0.2906, 0.6885, 0.7977], ["Se", "1a", 0.4475, 0.0943, 0.2579], ["Se", "1a", 0.6892, 0.764, 0.1943], ["Se", "1a", 0.7126, 0.2936, 0.8449]], "relaxed_in": "r²SCAN+rVV10", "starting_structure": "a calculated one from the Open Quantum Materials Database"}, "values": {"refractive_index_at_long_wavelengths": 2.98, "electronic_permittivity": 8.87, "refractive_index_at_589_nm": 3.63, "refractive_index_at_589_nm_by_polarisation": {"at 43° from a": 3.15, "at 14° from c": 3.53, "at 41° from b": 4.14}, "birefringence_at_long_wavelengths": 0.592, "birefringence_at_589_nm": 0.997, "abbe_number": null, "onset_of_direct_absorption_at_1_per_μm_eV": 1.92, "onset_above_band_gap_eV": 0.25, "onset_of_direct_absorption_at_10_per_μm_eV": 2.52, "direct_absorption_at_589_nm_per_μm": 2.4, "efficiency_of_an_ideal_solar_cell_0.5_μm_thick_by_direct_absorption_percent": 20.9}, "ground_state": {"method": "r²SCAN+rVV10", "program": "dft", "energy_above_hull_meV_per_atom": 107, "magnetic_order": "none"}, "notes_on_the_results": {"notes": ["Every transition is moved up by 0.42 eV, which makes the least direct gap 1.82 eV, as in HSE06. The band gap in HSE06 is 1.67 eV, and without phonons nothing is absorbed between the two.", "The transition across r²SCAN+rVV10's least direct gap, at the zone-boundary point k = (0, 0.5, −0.5), is weak: its Kane energy 2|p|²/m is 0.51 eV, as a mean over polarisations. The first transition at that point whose mean Kane energy is 1 eV or more lies 1.41 eV higher.", "Some polarisation reaches 1 per μm at 1.84 eV, and at 2.20 eV all of them do, a spread of 0.36 eV. The first polarisation lies at 47° from a and the last at 51° from a, 83° apart.", "Up to 9 eV, the mean ε₂, smoothed by 0.1 eV, has a peak of 14 at 3.3 eV.", "Light of 589 nm lies above the direct gap, so the index there is the real part of a complex one, which we haven't tested and which can change fast with the wavelength. The mean index rises by 0.4714 from 656 to 486 nm, for an Abbe number of 5.6, which doesn't count, since the crystal absorbs at or near those wavelengths.", "Sunlight (AM1.5G) offers 23.4 mA/cm² above the band gap of 1.67 eV, of which a film 500 nm thick on a mirror, with no reflection at its front, absorbs 16.7 by direct transitions. With only the radiative loss of a perfect absorber with that gap, a film's efficiency would be 20.9%.", "The remaining notes are on the crystal's structure and ground state.", "Another structure of this formula, one built by analogy with a form of CaPSe₃, in space group P2_1/c, lies 37 meV per atom below the crystal."]}, "run_times": {"this_property": ["HSE06 single point with band energies (10 atoms, 75 k-points, bands at 9 k-points): 35 s on 32 vCPUs (AMD EPYC).", "r²SCAN+rVV10 single point with independent-particle optics (10 atoms, 75 k-points, 131 bands, k·p interpolation between the k-points): 91 s on 4 vCPUs (AMD EPYC).", "r²SCAN+rVV10 single point with independent-particle optics (10 atoms, 75 k-points, 1 k-point for the optics, 26 empty bands): 65 s on 4 vCPUs (AMD EPYC).", "Together these used 29 vCPU-minutes."]}}